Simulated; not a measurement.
{"formula": "ZnAlCrS4", "space_group": "Imma", "property": "magnetic ground state among collinear orders", "method": {"name": "r²SCAN", "program": "dft", "known_error": "On insulators without a U in our tests, it told rightly whether a magnet has a net moment or is an antiferromagnet in 124 of 135, missed measured ordered moments by 0.4 μB on average, and gave an order to 9 of 22 that really have none. Its competing phases and elements may have used one too. Put on one zero, their energies agreed within 0.13 meV per atom in nine of ten, but about one magnetic run in fifty ended in another state."}, "notes": ["The moments are spins alone, and a site's is that within a sphere whose radius is about 0.4 of its atom's shortest bond.", "A label such as S2 counts that element's sites, in the structure's order."], "caution": "Some of these results are doubtful; see the notes after them.", "values": {"magnetic_order": "antiferromagnetic", "kind_of_order_is_decided_in_this_method": true, "net_moment_μB_per_formula_unit": 0.0, "site_moments_μB": {"Cr": [2.75, -2.75], "S2": [0.04, -0.04]}, "list_of_orders": [{"order": "the ground state's order (spins opposed in none of the Cr–Cr pairs at 3.54 Å, all at 6.13 Å and 2/3 at 7.08 Å)", "energy_meV_per_magnetic_atom": -9.3}, {"order": "spins opposed in none of the Cr–Cr pairs at 3.54 Å, half at 6.13 Å and half at 7.08 Å", "energy_meV_per_magnetic_atom": -5.9}, {"order": "parallel spins", "energy_meV_per_magnetic_atom": 0}, {"order": "spins opposed in half of the Cr–Cr pairs at 3.54 Å, half at 6.13 Å and 2/3 at 7.08 Å", "energy_meV_per_magnetic_atom": 0.7}, {"order": "spins opposed in all of the Cr–Cr pairs at 3.54 Å, half at 6.13 Å and half at 7.08 Å", "energy_meV_per_magnetic_atom": 13.1}]}, "structure": {"cell": {"a": 7.068, "b": 7.078, "c": 10.013}, "sites": [["Zn", "4e", 0, 0.25, 0.6262], ["Al", "4c", 0.25, 0.25, 0.25], ["Cr", "4a", 0, 0, 0], ["S", "8h", 0, 0.0191, 0.2406], ["S", "8i", 0.2317, 0.25, 0.0099]], "relaxed_in": "r²SCAN", "starting_structure": "a calculated one from the Materials Project"}, "ground_state": {"method": "r²SCAN", "program": "dft", "energy_above_hull_meV_per_atom": 0}, "notes_on_the_results": {"notes": ["By their coarse meshes of k-points, the list's energies can be several meV off.", "Spins are parallel out to 3.54 Å, and opposed in all of the Cr–Cr pairs at 6.13 Å and in 2/3 at 7.08 Å. The spins form alternating (001) layers, 5.0 Å apart.", "This is the lowest state found from ten collinear starts. The list's distances and energies, per Cr, are from rougher runs with fewer k-points, on the structure relaxed from parallel spins. With the full k-points, and relaxed only where that promised a gain, this state lies 9.2 meV per Cr below parallel spins. Relaxing this order promised next to no gain, so its structure is the one to which the parallel start relaxed. The list leaves out further states, from +1.3 up.", "Without a U, the gap in r²SCAN of a compound with moments on an open d shell can be several times too narrow."]}}